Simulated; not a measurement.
{"formula": "RhPdPt2", "space_group": "R-3m", "property": "optical response and colour of a metal", "method": {"name": "r²SCAN", "program": "dft", "known_error": "In our tests on 21 metals, its reflectance near 633 nm missed the measured one by 4 percentage points in the median, but by 19 to 28 in copper, TiN and AuAl₂, and in an earlier test by 38 in VN."}, "notes": ["The spectrum is that of independent particles, without local fields or spin–orbit coupling. The free electrons' damping isn't calculated, but taken as 0.1 eV. The transitions between bands are smeared by 0.1 eV, and their lifetimes, which would smooth peaks and dips, are left out.", "A reflectance is a flat surface's at normal incidence, and the colour is that of its mirror reflection in daylight. They and ε are means over polarisations. The film is free-standing and has that mean ε, and the sunlight is AM1.5G. The sphere is far smaller than the wavelength, and a value for a range is a mean over photon energy.", "These are the figures of the magnetic order that is given, and can change much with that order. The plasma energy and colour can be far off if the moments are false.", "The lowest plasmon is taken as the first energy at which ε₁ rises through zero with an ε₂ under 2, or under 5 if that zero is sharp.", "The remaining notes are on the crystal's structure and ground state.", "The magnetic orders were compared without spin–orbit coupling, which is strong on Rh, and can change which is lowest.", "r²SCAN can give a metal moments that are too large, or that the real one lacks, and can choose the wrong order."], "values": {"unscreened_plasma_energy_of_free_electrons_eV": 7.21, "least_unscreened_plasma_energy_over_polarisations_eV": 6.23, "polarisation_of_plasmon_and_onset": "across c", "lowest_plasmon_eV": null, "interband_onset_eV": null, "reflectance_percent": {"450 nm": 70, "550 nm": 75, "633 nm": 77, "650 nm": 77}, "permittivity_at_633_nm": {"ε1": -23, "ε2": 24}, "interband_ε2": {"0.5 eV": 150, "0.75 eV": 97, "1 eV": 69, "1.25 eV": 42, "1.5 eV": 31, "2 eV": 22, "3 eV": 12, "5 eV": 4.4}, "plasmonic_quality_−ε1/ε2_at_633_nm": 0.96, "colour_CIELAB": {"L*": 89, "a*": 0, "b*": 3, "C*": 3}, "sunlight_absorbed_by_an_opaque_piece_percent": 21, "daylight_through_a_10_nm_film_percent": 16, "width_of_hyperbolic_range_eV": 0.0, "absorption_of_a_small_sphere_in_water_um2_per_um3": {"400 to 700 nm": 11, "700 to 1350 nm": 2.0}, "mean_interband_ε2_from_800_to_2500_nm": 71}, "structure": {"cell": {"a": 2.757, "c": 27.186}, "sites": [["Rh", "3a", 0, 0, 0], ["Pd", "3b", 0, 0, 0.5], ["Pt", "6c", 0, 0, 0.2515]], "relaxed_in": "r²SCAN", "starting_structure": "a calculated one from the Alexandria database"}, "ground_state": {"method": "r²SCAN", "program": "dft", "energy_above_hull_meV_per_atom": 6, "magnetic_order": "ferromagnetic"}, "notes_on_the_results": {"notes": ["The free electrons' plasma energy is 7.21 eV (7.7 across c and 6.2 along c). The plasmon is given for light polarised across c, where the crystal conducts best. That polarisation's ε₁ first rises through zero at 7.52 eV, but with an ε₂ of 3.0 that is too damped to count as a plasmon. With such a loss a zero counts only if its width is under a fifth of its energy, and this one's width is 5.56 eV. That polarisation has no plasmon up to 24 eV.", "For light polarised across c, the ε₂ of the transitions between bands is already over 1 at 0.3 eV, the lowest energy that is looked at, so no onset is given.", "At 633 nm, depending on the polarisation, it reflects 78% across c and 75% along c, a contrast of 3 points.", "The absorption of a small sphere of it in water has no strong, clear peak between 0.5 and 5 eV, but rises to 121 μm² per μm³ by 5 eV. The sphere's plasmon needs ε₁ near −3.5 and a small ε₂.", "From 7.28 eV to 7.51 eV, ε₁ is negative for one polarisation and positive for another. But to count as hyperbolic it has to be larger in size than ε₂ in both, and no such range is 0.05 eV wide. Within that stretch it comes nearest at 7.36 eV, where ε is −0.17 + 3.1i across c and 0.16 + 2.9i along c."]}, "run_times": {"this_property": ["r²SCAN single point with independent-particle optics (4 atoms, 3,456 k-points, 79 bands, k·p interpolation between the k-points, spin-polarised): 3.2 min on 4 vCPUs (Intel Xeon)."]}}